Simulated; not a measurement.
{"formula": "CaAu2", "space_group": "Imma", "property": "phonon spectrum", "method": {"name": "harmonic phonons by finite displacements in r²SCAN", "program": "The DFT code for the forces and phonopy 4.13 for the interpolation, with our own scripts for the force constants and sums", "known_error": "In our tests on crystals that r²SCAN makes metals without moments, the entropy at 298 K was typically 2% from the measured one and at worst 13% too low (13 crystals), the highest optical frequency at Γ, without any longitudinal shift, typically 4% and at worst 14% (14), and the zone's boundary wasn't tested."}, "notes": ["The force constants are from frozen waves at 12 distinct wavevectors, on a superlattice that is at least 14 Å across.", "The electrons are smeared by 0.15 eV, which weakens any anomaly that comes from the Fermi surface.", "The sums over the modes are given whether or not the crystal survives to each temperature, and leave out anharmonicity, thermal expansion and the electrons' part.", "The k-points can move a metal's low modes far: in our tests a denser mesh raised one by half in one metal, and made a large imaginary one real in another.", "An instability that the Fermi surface causes between the calculated wavevectors could be missed, as could a weak one to a uniform strain.", "The Debye temperature is that of a Debye spectrum with the same mean frequency, and can lie far from the usual one, which rests on the sound waves.", "The dispersion's lines are in the reciprocal axes of the conventional cell, and run from Γ up to the wave that doubles the primitive cell. A point with * is interpolated, which is least sure for the lowest branches, and can make a real mode imaginary.", "Wavevectors q are in the reciprocal axes of the conventional cell.", "The values leave out spin–orbit coupling."], "caution": "The crystal's structure or ground state is in some doubt; see the notes after the results.", "values": {"has_imaginary_modes": false, "highest_frequency_cm-1": 209, "optical_frequencies_at_gamma_cm-1": [41, 47, 56, 59, 83, 114, 126, 127, 130, 135, 137, 140, 142, 146, 203], "frequencies_at_zone_boundary_cm-1": {"q = (0, 0, 1)": [25, 39, 44, 45, 45, 52, 75, 84, 115, 118, 120, 122, 128, 134, 134, 154, 154, 209], "q = (1/2, 1/2, 0)": [29, 29, 40, 40, 58, 58, 80, 80, 105, 105, 128, 128, 138, 138, 150, 150, 175, 175], "q = (0, 1/2, 1/2)": [31, 34, 34, 41, 55, 55, 65, 67, 119, 123, 123, 124, 132, 138, 144, 144, 174, 176], "q = (1/2, 0, 1/2)": [32, 33, 42, 44, 52, 61, 72, 77, 111, 113, 118, 131, 132, 140, 141, 150, 162, 201]}, "dispersion_cm-1": {"(ζ, 0, 0)": {"ζ = 0": [0, 0, 0, 41, 47, 56, 59, 83, 114, 126, 127, 130, 135, 137, 140, 142, 146, 203], "ζ = 1/4*": [18, 22, 34, 47, 50, 56, 63, 93, 106, 110, 127, 132, 136, 137, 139, 143, 156, 206], "ζ = 1/2": [29, 30, 39, 44, 55, 58, 80, 81, 101, 111, 129, 134, 134, 137, 138, 144, 162, 204], "ζ = 3/4*": [28, 30, 43, 44, 55, 56, 67, 93, 94, 120, 124, 132, 136, 136, 139, 147, 152, 206], "ζ = 1": [25, 39, 44, 45, 45, 52, 75, 84, 115, 118, 120, 122, 128, 134, 134, 154, 154, 209]}, "(0, ζ, 0)": {"ζ = 0": [0, 0, 0, 41, 47, 56, 59, 83, 114, 126, 127, 130, 135, 137, 140, 142, 146, 203], "ζ = 1/4*": [14, 16, 30, 41, 45, 55, 57, 84, 114, 125, 125, 128, 134, 138, 139, 147, 155, 195], "ζ = 1/2": [25, 29, 40, 42, 43, 54, 62, 84, 115, 122, 122, 124, 135, 135, 141, 149, 173, 182], "ζ = 3/4*": [27, 38, 41, 43, 45, 52, 72, 84, 115, 117, 120, 122, 130, 135, 148, 149, 152, 202], "ζ = 1": [25, 39, 44, 45, 45, 52, 75, 84, 115, 118, 120, 122, 128, 134, 134, 154, 154, 209]}, "(0, 0, ζ)": {"ζ = 0": [0, 0, 0, 41, 47, 56, 59, 83, 114, 126, 127, 130, 135, 137, 140, 142, 146, 203], "ζ = 1/4*": [11, 12, 33, 40, 47, 55, 61, 76, 118, 122, 128, 129, 133, 137, 143, 143, 145, 203], "ζ = 1/2": [21, 24, 41, 46, 53, 60, 63, 67, 118, 125, 125, 126, 129, 137, 137, 147, 150, 205], "ζ = 3/4*": [26, 35, 43, 45, 50, 52, 72, 77, 116, 120, 123, 123, 130, 131, 137, 152, 153, 208], "ζ = 1": [25, 39, 44, 45, 45, 52, 75, 84, 115, 118, 120, 122, 128, 134, 134, 154, 154, 209]}}, "density_of_states": {"bin_width_cm-1": 20, "percent_of_modes": [1, 14, 17, 9, 3, 10, 22, 16, 3, 3, 2]}, "mean_frequency_cm-1": 99, "mean_frequency_by_element_cm-1": {"Ca": 145, "Au": 77}, "debye_temperature_of_the_mean_frequency_K": 191, "widest_gap_cm-1": 0, "zero_point_energy_meV_per_atom": 18.5, "vibrational_free_energy_meV_per_atom": {"50 K": 16, "100 K": 8, "200 K": -24, "298 K": -68, "600 K": -247, "1000 K": -545}, "vibrational_entropy_J_per_K_mol_atoms": {"50 K": 10.5, "100 K": 22.5, "200 K": 38.0, "298 K": 47.6, "600 K": 64.9, "1000 K": 77.6}, "isochoric_heat_capacity_J_per_K_mol_atoms": {"50 K": 13.6, "100 K": 20.6, "200 K": 23.7, "298 K": 24.4, "600 K": 24.8, "1000 K": 24.9}, "isochoric_specific_heat_at_298_K_J_per_g_K": 0.168, "mean_on_site_force_constant_N_per_m": {"Ca": 52, "Au": 88}, "rms_displacement_along_one_axis_at_298_K_Å": {"Ca": 0.126, "Au": 0.137}, "rms_displacement_along_one_axis_at_0_K_Å": {"Ca": 0.056, "Au": 0.04}, "rms_displacement_by_axis_at_298_K_Å": {"Ca": {"a": 0.132, "b": 0.104, "c": 0.139}, "Au": {"a": 0.133, "b": 0.141, "c": 0.136}}}, "structure": {"cell": {"a": 4.599, "b": 7.076, "c": 8.244}, "sites": [["Ca", "4e", 0, 0.25, 0.0423], ["Au", "8h", 0, 0.04, 0.6608]], "relaxed_in": "r²SCAN", "starting_structure": "a measured one from the Crystallography Open Database"}, "ground_state": {"method": "r²SCAN", "program": "dft", "energy_above_hull_meV_per_atom": 0, "magnetic_order": "none"}, "notes_on_the_results": {"notes": ["The zone's boundary is listed only where a wave doubles the cell. The softest mode there has 98% of its kinetic energy on Au. Au moves furthest.", "The spectrum has no gap wider than 6 cm⁻¹.", "The remaining notes are on the crystal's structure and ground state.", "Learned potentials relaxed some other structures of this formula and put them higher, and DFT didn't calculate them, so one may still be lower."]}, "run_times": {"this_property": ["r²SCAN single point, 58 runs: from 22 s (6 atoms, 768 k-points) to 2.2 min (24 atoms, 192 k-points) on 16 vCPUs, summing to 78 min.", "phonopy, phonon spectrum and thermal properties from given force constants (6 atoms): 2 s on 4 vCPUs (AMD EPYC).", "phonopy, phonon density of states from given force constants (6 atoms): 1 s on 4 vCPUs (AMD EPYC).", "phonopy, phonon dispersion from given force constants (6 atoms): 1 s on 4 vCPUs (AMD EPYC).", "Together these used 21 vCPU-hours."]}}